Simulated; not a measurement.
{"formula": "Fe3CoP4", "space_group": "Pm", "property": "relaxed structure and formation energy", "method": {"name": "r²SCAN", "program": "dft", "known_error": "On magnetic metals in our tests, it missed measured formation enthalpies by 0.08 eV per atom and volumes by 2% on average. Its competing phases and elements may have used one too. Put on one zero, their energies agreed within 0.13 meV per atom in nine of ten, but about one magnetic run in fifty ended in another state."}, "notes": ["A learned potential took the relaxation's first steps, and DFT finished it. No distortion of lower symmetry was looked for, except any that an order of spins or orbitals brings, so the crystal may be unstable against one.", "The hull is built from a list of measured and predicted phases of these elements, in the same method. Most of those were relaxed by a learned potential and then loosely by DFT, which in a few left the potential's cell as it was.", "In our tests the cohesive energies of 22 transition metals missed by 0.4 eV per atom on average, and a compound carries its elements' errors in proportion.", "The states at the Fermi level are averaged over about 0.1 eV.", "A label such as Fe1 counts that element's sites, in the structure's order.", "Our list of phases has no other structure of this formula, so none was compared.", "r²SCAN puts the magnetic metals Cr, Fe and Co too low in energy beside many of their compounds, so one that has been made can seem unstable, most of all where that element is among its competing phases. In our tests, the formation energies of CoSb, Co₂P, Zr₂Co, HfCo₂, FeGe, FeSi and Cr₃Si lay about 0.1 to 0.2 eV per atom above measured ones, but those of Pt's alloys with Cr or Fe (CrPt₃, FePt, FePt₃ and Fe₃Pt) lay about as far below.", "r²SCAN can give a metal moments that are too large, or that the real one lacks, and can choose the wrong order."], "caution": "Some of these results are doubtful; see the notes after them.", "values": {"formation_energy_eV_per_atom": -0.463, "energy_above_hull_meV_per_atom": 2, "cohesive_energy_eV_per_atom": 4.5, "band_gap_eV": 0.0, "states_at_fermi_level_per_eV_per_atom": 0.19, "unenhanced_sommerfeld_coefficient_mJ_per_K2_per_mol_of_atoms": 0.44, "density_g_per_cm3": 6.45, "volume_Å3_per_atom": 11.28, "magnetic_order": "ferrimagnetic", "kind_of_order_is_decided_in_this_method": false, "net_moment_μB_per_formula_unit": 0.6, "dimensions_of_bonding": 3, "is_polar": true, "nearest_neighbours_Å": {"Fe–P": 2.2, "Co–P": 2.21}, "neighbours": {"Fe1 and Fe3": "6 P at 2.20 to 2.35 Å, 2 Fe at 2.61 to 2.76 Å and 2 Co at 2.59 to 2.77 Å [FeP₆ octahedron, angles 70 to 105°]", "Fe2": "6 P (1 at 2.20, 2 at 2.26 and 3 at 2.32 Å) and 4 Fe (2 at 2.61 and 2 at 2.76 Å) [FeP₆ octahedron, angles 70 to 105°]", "Co": "6 P at 2.21 to 2.34 Å and 4 Fe (1 at 2.59, 1 at 2.61 and 2 at 2.77 Å) [CoP₆ octahedron, angles 71 to 105°]", "P1": "4 Fe (1 at 2.20, 2 at 2.25 and 1 at 2.32 Å), 2 Co at 2.34 Å and 2 P at 2.62 Å", "P2": "4 Fe (1 at 2.20, 1 at 2.33 and 2 at 2.35 Å), 2 Co at 2.22 Å and 2 P at 2.63 Å", "P3 and P4": "5 Fe at 2.20 to 2.33 Å, 1 Co at 2.21 to 2.32 Å and 2 P at 2.62 to 2.63 Å"}, "shortest_distances_of_other_pairs_Å": {"Co–Co": 3.12}, "lowest_mixture_of_other_formulas": [{"formula": "FeP", "space_group": "Pnma", "share_of_atoms": 0.667, "formation_energy_eV_per_atom": -0.45, "structure_is_from": "the Materials Project"}, {"formula": "FeCo3P4", "space_group": "Pm", "share_of_atoms": 0.333, "formation_energy_eV_per_atom": -0.496, "structure_is_from": "OQMD"}], "energy_above_that_mixture_meV_per_atom": 2}, "structure": {"cell": {"a": 5.094, "b": 3.122, "c": 5.672, "beta": 90.28}, "sites": [["Fe", "1a", 0, 0, 0], ["Fe", "1a", 0.501, 0, 0.1019], ["Fe", "1b", 0.5001, 0.5, 0.5033], ["Co", "1b", -0.0012, 0.5, 0.5971], ["P", "1a", 0.3087, 0, 0.7299], ["P", "1a", 0.8117, 0, 0.3731], ["P", "1b", 0.1942, 0.5, 0.2282], ["P", "1b", 0.692, 0.5, 0.8715]], "relaxed_in": "r²SCAN", "before_relaxation": {"source": "a calculated one from the Open Quantum Materials Database", "space_group": "Pm", "cell": {"a": 5.085, "b": 3.133, "c": 5.694, "beta": 90.09}, "sites": [["Fe", "1a", 0, 0, 0], ["Fe", "1a", 0.5003, 0, 0.0985], ["Fe", "1b", 0.504, 0.5, 0.5009], ["Co", "1b", 0.0037, 0.5, 0.5961], ["P", "1a", 0.3146, 0, 0.7291], ["P", "1a", 0.8116, 0, 0.3699], ["P", "1b", 0.1955, 0.5, 0.2248], ["P", "1b", 0.6909, 0.5, 0.8708]]}}, "notes_on_the_results": {"notes": ["Through its 6 P, Fe1 shares faces with 2 Fe, edges with 2 Fe and 4 Co, and corners with 12 Fe (Fe–P–Fe 125 to 136°). Through its 6 P, Fe2 shares faces with 2 Fe, edges with 6 Fe, and corners with 4 Fe (Fe–P–Fe 125 to 126°) and 8 Co. Through its 6 P, Fe3 shares faces with 2 Co, edges with 6 Fe, and corners with 8 Fe (Fe–P–Fe 125 to 136°) and 4 Co. Through its 6 P, Co shares faces with 2 Fe, edges with 4 Fe and 2 Co, and corners with 12 Fe.", "The formation energy is relative to ferromagnetic bcc Fe, ferromagnetic fcc Co (lower in r²SCAN than its usual form) and black P (measured enthalpies usually start from red P or else from white P, which lies higher).", "The relaxed crystal is itself among the listed phases, one built by analogy with a form of Fe₃NiP₄.", "The magnetic order is undecided, since the lowest states are too close to rank with confidence.", "Its electrons could fill whole bands, but these overlap the next by at least 1.34 eV."]}, "run_times": {"relaxation_and_ground_state": ["The learned potential PET-OMat, first guess at the structure, which DFT may not use (8 atoms): 10 s on 4 vCPUs (Intel Xeon).", "r²SCAN single point (8 atoms, 96 k-points, spin-polarised): 3.1 min on 4 vCPUs (AMD EPYC).", "r²SCAN single point, 6 runs (spin-polarised, light settings): from 37 s (8 atoms, 450 k-points) to 2.9 min (16 atoms, 240 k-points) on 16 vCPUs (AMD EPYC), summing to 11 min.", "r²SCAN relaxation, 4 runs (spin-polarised): from 25 s (8 atoms, 420 k-points, 7 steps) to 59 s (16 atoms, 480 k-points, 4 steps) on 16 vCPUs (AMD EPYC), summing to 2.6 min.", "r²SCAN single point (8 atoms, 480 k-points, light settings): 17 s on 4 vCPUs (AMD EPYC).", "r²SCAN single point, 31 runs (spin-polarised): from 10 s (8 atoms, 480 k-points, light settings) to 48 s (16 atoms, 504 k-points) on 16 vCPUs (AMD EPYC), summing to 12 min.", "r²SCAN relaxation, with its SCF unconverged (16 atoms, 240 k-points, spin-polarised): 4.1 min on 16 vCPUs (AMD EPYC).", "r²SCAN relaxation (16 atoms, 240 k-points, spin-polarised, 5 steps): 11 min on 16 vCPUs (AMD EPYC).", "r²SCAN single point with band energies (8 atoms, 924 k-points, bands at 620 k-points, spin-polarised): 43 s on 16 vCPUs (AMD EPYC).", "Together these used 11 vCPU-hours."]}}